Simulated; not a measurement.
{"formula": "LiCeOTe", "space_group": "P4/nmm", "property": "magnetic ground state among collinear orders", "method": {"name": "r²SCAN", "program": "dft", "known_error": "On compounds of Ce, Yb and the actinides in our tests, it told rightly whether a magnet has a net moment or is an antiferromagnet in 29 of 41, and gave moments to 30 of 43 that have no magnetic order. Its competing phases and elements may have used any of our builds. Put on one zero, their energies agreed within 0.13 meV per atom in nine of ten, but about one magnetic run in fifty ended in another state."}, "notes": ["The moments are spins alone, and a site's is that within a sphere whose radius is about 0.4 of its atom's shortest bond.", "The values with spin–orbit coupling rest on a further run, with no atom moved and the spins started along c. All the others leave it out. A small change in Ce's spin doesn't show that the coupling matters little.", "r²SCAN leaves the 4f electron of trivalent Ce at the Fermi level, which can make an insulator a metal. A partly filled 4f shell has several states in r²SCAN, and a calculation can end in one that is up to 0.1 eV per atom above the lowest.", "The moment on Ce is the spin alone, without the orbital moment, which opposes the spin and is usually larger."], "caution": "Some of these results are doubtful; see the notes after them.", "values": {"magnetic_order": "antiferromagnetic", "kind_of_order_is_decided_in_this_method": false, "net_moment_μB_per_formula_unit": 0.0, "site_moments_μB": {"Ce": [0.94, -0.94]}, "with_spin_orbit": {"sizes_of_spin_moments_μB": {"Ce": 0.93}}, "without_it_on_the_same_k_points": {"sizes_of_spin_moments_μB": {"Ce": 0.94}}, "list_of_orders": [{"order": "the ground state's order (spins opposed in half of the Ce–Ce pairs at 3.74 Å, half at 4.18 Å and half at 7.95 Å)", "energy_meV_per_magnetic_atom": -94}, {"order": "spins opposed in 1/4 of the Ce–Ce pairs at 3.74 Å, half at 4.18 Å and 1/4 at 7.95 Å", "energy_meV_per_magnetic_atom": -86}, {"order": "parallel spins", "energy_meV_per_magnetic_atom": 0}, {"order": "spins opposed in none of the Ce–Ce pairs at 3.74 Å, none at 4.18 Å and all at 7.95 Å", "energy_meV_per_magnetic_atom": 0.2}, {"order": "spins opposed in all of the Ce–Ce pairs at 3.74 Å, none at 4.18 Å and all at 7.95 Å", "energy_meV_per_magnetic_atom": 3.3}]}, "structure": {"origin_choice": 2, "cell": {"a": 4.196, "c": 9.62}, "sites": [["Li", "2a", 0.75, 0.25, 0], ["Ce", "2c", 0.25, 0.25, 0.3823], ["O", "2b", 0.75, 0.25, 0.5], ["Te", "2c", 0.25, 0.25, 0.8164]], "relaxed_in": "r²SCAN", "starting_structure": "a calculated one from the Open Quantum Materials Database"}, "ground_state": {"method": "r²SCAN", "program": "dft", "energy_above_hull_meV_per_atom": 10}, "notes_on_the_results": {"notes": ["By their coarse meshes of k-points, the list's energies can be several meV off.", "The magnetic order is undecided, since the states that were compared may fill their orbitals differently. The values are for the one that ends lowest. Spins are opposed in half of the Ce–Ce pairs at 3.73 Å and in half at 4.20 Å. The spins form alternating (102) layers, 3.2 Å apart.", "This is the lowest state found from eight collinear starts. The list's distances and energies, per Ce, are from rougher runs with fewer k-points, on the structure relaxed from parallel spins. With the two compared states relaxed and with the full k-points, this state lies 97 meV per Ce below parallel spins. The list leaves out further states, from +42 up.", "In our runs on such 4f spins, the parallel order and the best opposed one mostly lie within a few meV, so a difference this large probably comes from another filling of the 4f orbitals. So the order is in doubt.", "In its magnetic order, a distortion shifts atoms by up to 0.02 Å, which is averaged out in the structure that is given.", "Beside the open 4f shell of trivalent Ce, the gap in r²SCAN usually opens at the 4f levels, and one of this size was typically a third of HSE06's in our tests."]}}